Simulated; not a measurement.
{"formula": "Sc2Pt4GaSn", "space_group": "Amm2", "property": "optical response and colour of a metal", "method": {"name": "r²SCAN", "program": "dft", "known_error": "In our tests on 21 metals, its reflectance near 633 nm missed the measured one by 4 percentage points in the median, but by 19 to 28 in copper, TiN and AuAl₂, and in an earlier test by 38 in VN."}, "notes": ["The spectrum is that of independent particles, without local fields or spin–orbit coupling. The free electrons' damping isn't calculated, but taken as 0.1 eV. The transitions between bands are smeared by 0.1 eV, and their lifetimes, which would smooth peaks and dips, are left out.", "A reflectance is a flat surface's at normal incidence, and the colour is that of its mirror reflection in daylight. They and ε are means over polarisations. The film is free-standing and has that mean ε, and the sunlight is AM1.5G. The sphere is far smaller than the wavelength, and a value for a range is a mean over photon energy.", "The lowest plasmon is taken as the first energy at which ε₁ rises through zero with an ε₂ under 2, or under 5 if that zero is sharp. The strongest peak of energy loss can lie far higher. Over 8 eV ε₁ often grazes zero, so the plasmon can be many eV wide, and another zero could have counted. Its energy hasn't been tested against measurement."], "values": {"unscreened_plasma_energy_of_free_electrons_eV": 3.45, "least_unscreened_plasma_energy_over_polarisations_eV": 2.62, "polarisation_of_plasmon_and_onset": "along b", "lowest_plasmon_eV": 11.98, "interband_onset_eV": null, "reflectance_percent": {"450 nm": 45, "550 nm": 48, "633 nm": 54, "650 nm": 54}, "permittivity_at_633_nm": {"ε1": 0.75, "ε2": 21}, "interband_ε2": {"0.5 eV": 31, "0.75 eV": 23, "1 eV": 27, "1.25 eV": 28, "1.5 eV": 26, "2 eV": 20, "3 eV": 12, "5 eV": 11}, "colour_CIELAB": {"L*": 75, "a*": 3, "b*": 4, "C*": 5}, "sunlight_absorbed_by_an_opaque_piece_percent": 47, "daylight_through_a_10_nm_film_percent": 27, "width_of_hyperbolic_range_eV": 0.06, "absorption_of_a_small_sphere_in_water_um2_per_um3": {"400 to 700 nm": 15, "700 to 1350 nm": 5.0}, "mean_interband_ε2_from_800_to_2500_nm": 26}, "structure": {"cell": {"a": 7.248, "b": 3.47, "c": 11.199}, "sites": [["Sc", "2a", 0, 0, 0], ["Sc", "2b", 0.5, 0, 0.0569], ["Pt", "4c", 0.1939, 0, 0.6533], ["Pt", "4c", 0.2911, 0, 0.4111], ["Ga", "2a", 0, 0, 0.2752], ["Sn", "2b", 0.5, 0, 0.7835]], "relaxed_in": "r²SCAN", "starting_structure": "a calculated one from the Open Quantum Materials Database"}, "ground_state": {"method": "r²SCAN", "program": "dft", "energy_above_hull_meV_per_atom": 47, "magnetic_order": "none"}, "notes_on_the_results": {"notes": ["The free electrons' plasma energy is 3.45 eV (2.8 along a, 4.5 along b and 2.6 along c). The plasmon is given for light polarised along b, where the crystal conducts best. That polarisation's ε₁ first rises through zero at 2.17 eV, but with an ε₂ of 12 that is too damped to count as a plasmon. The lowest zero that is sharp, or has little loss, is the plasmon at 11.98 eV.", "Up to 8 eV, the mean ε₂ of the transitions between bands has a local peak of 15 at 3.9 eV. For light polarised along b, the ε₂ of the transitions between bands is already over 1 at 0.3 eV, the lowest energy that is looked at, so no onset is given. A clear window, in which it stays under 1 just above the plasmon, is looked for only where the plasmon lies under 5 eV.", "At 633 nm, by axis, ε is 5.9 + 18i along a, −2.4 + 17i along b and −1.3 + 27i along c. Depending on the polarisation, it reflects 48% along a, 54% along b and 59% along c, a contrast of 12 points by the unrounded values.", "The absorption of a small sphere of it in water has no strong, clear peak between 0.5 and 5 eV, but rises to 49 μm² per μm³ by 5 eV. The sphere's plasmon needs ε₁ near −3.5 and a small ε₂.", "From 0.63 eV to 0.69 eV the crystal is hyperbolic: ε₁ is negative for one polarisation and positive for another, and in both larger in size than ε₂. The loss matters least at 0.64 eV, where ε is −4.4 + 32i along a, −39 + 33i along b and 19 + 17i along c. Its lower end is set by the positive ε₁, and just beyond it ε is 17 + 17i along c. Its upper end is set by the negative ε₁, and just beyond it ε is −28 + 29i along b."]}, "run_times": {"this_property": ["r²SCAN single point with independent-particle optics (8 atoms, 432 k-points, 216-point k-mesh for the optics, 135 bands, k·p interpolation between the k-points): 2.3 min on 4 vCPUs (AMD EPYC)."]}}